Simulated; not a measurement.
{"formula": "Rb2YPaTe4", "space_group": "P2/m", "property": "magnetic ground state among collinear orders", "method": {"name": "r²SCAN+rVV10", "program": "dft", "known_error": "On compounds of Ce, Yb and the actinides in our tests, it told rightly whether a magnet has a net moment or is an antiferromagnet in 29 of 41, and gave moments to 30 of 43 that have no magnetic order. Its competing phases and elements may have used any of our builds. Put on one zero, their energies agreed within 0.13 meV per atom in nine of ten, but about one magnetic run in fifty ended in another state."}, "notes": ["The moments are spins alone, and a site's is that within a sphere whose radius is about 0.4 of its atom's shortest bond.", "The values with spin–orbit coupling rest on a further run, with no atom moved and the spins started along c. All the others leave it out.", "Few compounds of Pa have been made, so a missing competing phase is likelier than usual.", "A partly filled 5f shell has several states in r²SCAN, and a calculation can end in one that is up to 0.1 eV per atom above the lowest, with another gap and another ranking of the magnetic orders. In our tests, r²SCAN's volumes for metals with moments on uranium, plutonium or americium ran from 6% too small to 15% too large.", "DFT can miss strong correlation in the 5f bands of protactinium, so the real states at the Fermi level may be quite different.", "r²SCAN+rVV10 can give a metal moments that are too large, or that the real one lacks, and can choose the wrong order."], "caution": "Some of these results are doubtful; see the notes after them.", "structure": {"cell": {"a": 7.844, "b": 4.447, "c": 8.889, "beta": 106.54}, "sites": [["Rb", "1a", 0, 0, 0], ["Rb", "1e", 0.5, 0.5, 0], ["Y", "1f", 0, 0.5, 0.5], ["Pa", "1g", 0.5, 0, 0.5], ["Te", "2m", 0.231, 0, 0.7041], ["Te", "2n", 0.2587, 0.5, 0.2921]], "relaxed_in": "r²SCAN+rVV10", "starting_structure": "a calculated one from the Alexandria database"}, "values": {"magnetic_order": "antiferromagnetic", "kind_of_order_is_decided_in_this_method": false, "net_moment_μB_per_formula_unit": 0.0, "site_moments_μB": {"Y": [0.07, -0.07], "Pa": [1.48, -1.48]}, "with_spin_orbit": {"sizes_of_spin_moments_μB": {"Pa": 1.35}}, "without_it_on_the_same_k_points": {"sizes_of_spin_moments_μB": {"Pa": 1.48}}, "list_of_orders": [{"order": "the ground state's order (spins opposed in none of the Pa–Pa pairs at 4.45 Å, none at 7.84 Å and all at 8.89 Å)", "energy_meV_per_magnetic_atom": -1.1}, {"order": "spins opposed in none of the Pa–Pa pairs at 4.45 Å, none at 7.84 Å and half at 8.89 Å", "energy_meV_per_magnetic_atom": -0.3}, {"order": "parallel spins", "energy_meV_per_magnetic_atom": 0}, {"order": "spins opposed in none of the Pa–Pa pairs at 4.45 Å, all at 7.84 Å and none at 8.89 Å", "energy_meV_per_magnetic_atom": 17.2}, {"order": "spins opposed in all of the Pa–Pa pairs at 4.45 Å, all at 7.84 Å and all at 8.89 Å", "energy_meV_per_magnetic_atom": 109}]}, "ground_state": {"method": "r²SCAN+rVV10", "program": "dft", "energy_above_hull_meV_per_atom": 20}, "notes_on_the_results": {"notes": ["By their coarse meshes of k-points, the list's energies can be several meV off.", "The moments on protactinium are the spins alone, without the orbital moment, which opposes the spin and is usually as large or larger. The real moments on protactinium, and their order, may be quite different, and in many such metals they vanish.", "The magnetic order is undecided, since the lowest states are too close to rank with confidence. One of them has a net moment of 2.0 μB per formula unit, and the values are for another. Spins are parallel out to 7.84 Å, and opposed in half of the Pa–Pa pairs at 8.89 Å and in none at 9.02 Å. The spins form alternating (001) layers, 8.5 Å apart.", "This is the lowest state found from ten collinear starts. The list's distances and energies, per Pa, are from rougher runs with fewer k-points, on the structure relaxed from parallel spins. With the two compared states relaxed and with the full k-points, this state lies 2.4 meV per Pa below parallel spins. The list leaves out further states, from +22 up.", "Spin–orbit coupling takes the ground state's density of states at the Fermi level from 0.27 to 0.33 per eV per atom."]}}